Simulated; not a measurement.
{"formula": "HoAuIn", "space_group": "P-62m", "property": "orbital make-up of the electronic states", "method": {"name": "r²SCAN, with Löwdin's projections of the states", "program": "our DFT code", "known_error": "In our tests on 61 crystals, our DFT code and VASP agreed within 0.05 eV on a centre and 1 point on a share nine times in ten, but another choice of orbitals often changes a share by 10 to 60% of itself, and typically moves a centre by 0.1 eV, or by 0.3 for an early metal's d and 0.7 for a metal's p."}, "notes": ["Our DFT code projects the states on free atoms' orbitals, made orthogonal by Löwdin's method, and our own script averages over energy, so counts and shares are approximate.", "A shell's centre is the mean energy of the middle 80% of its filled states, over all its element's atoms, and its marks are the means around their 10% and 90% points. Its count includes its share of the bonds, so a formally empty shell has one too.", "Energies are from the Fermi level, and states are counted down to −12 eV, or −17 for Ho 5d, In 5s and In 5p. A shell may have gaps between its marks, so its centre is a mean and needn't be a level. Weight in a distant band can pull a mark far out, and the centre too.", "Densities of states are of both spins, and are converged to about 5%, except beside narrow peaks and in dips. Those at the Fermi level are averaged over about 0.1 eV, so beside a steep edge they take in its tail.", "The rest of the states lies in shells that aren't named, such as most elements' outer s, or in no orbital, as between the atoms. Most metals' empty p shells aren't projected on, so their neighbours' counts and shares take in part of that weight.", "The d shell of Ho is wide enough to take in part of the neighbours' states, so its weight in the filled states and at the Fermi level can be too high.", "These states are calculated without spin–orbit coupling, which would split Au 5d and In 5p.", "The remaining notes are on the crystal's structure and ground state.", "Ho is calculated as trivalent, with its 4f electrons held in the core, so their moment and levels are left out. Its PAW file is pslibrary's, regenerated with an added f projector that was set by agreement with VASP.", "The ground state's values with spin–orbit coupling are our DFT code's without it, plus the changes that VASP finds in r²SCAN, since our DFT code can't add it with our PAW files that hold 4f electrons in the core."], "caution": "The crystal's structure or ground state is in some doubt; see the notes after the results.", "structure": {"cell": {"a": 7.719, "c": 3.901}, "sites": [["Ho", "3f", 0.403, 0, 0], ["Au", "1a", 0, 0, 0], ["Au", "2d", "1/3", "2/3", 0.5], ["In", "3g", 0.7371, 0, 0.5]], "relaxed_in": "r²SCAN", "starting_structure": "a measured one from the Crystallography Open Database"}, "values": {"filled_shells": {"Ho 5d": {"electrons_per_atom": 2.1, "centre_eV": -2.64, "lower_mark_eV": -6.3, "upper_mark_eV": -0.4}, "Au 5d": {"electrons_per_atom": 9.5, "centre_eV": -5.34, "lower_mark_eV": -6.0, "upper_mark_eV": -4.5}, "In 5s": {"electrons_per_atom": 1.2, "centre_eV": -6.12, "lower_mark_eV": -8.5, "upper_mark_eV": -2.3}, "In 5p": {"electrons_per_atom": 2.4, "centre_eV": -2.88, "lower_mark_eV": -6.5, "upper_mark_eV": -0.6}}, "states_at_the_fermi_level_per_eV_per_atom": 0.32, "mean_states_per_eV_per_atom_in_ranges_from_the_fermi_level": {"−1.5 to 0 eV": 0.51, "−0.3 to 0 eV": 0.36, "0 to 0.3 eV": 0.26, "0 to 1.5 eV": 0.5}, "shares_at_the_fermi_level_percent": {"Ho 5d": 50, "In 5p": 27, "Au 5d": 6, "In 5s": 2, "the rest": 15}, "states_at_the_fermi_level_per_eV_per_atom_of_its_element": {"Ho 5d": 0.49, "Au 5d": 0.054, "In 5s": 0.023, "In 5p": 0.26}}, "ground_state": {"method": "r²SCAN", "program": "our DFT code", "energy_above_hull_meV_per_atom": 0, "magnetic_order_without_4f_moments": "none"}, "notes_on_the_results": {"notes": ["Within 1.5 eV of the Fermi level the density of states, per eV and atom and averaged over about 0.1 eV, is highest (0.77) at +1.25 eV. Within 1.5 eV of the Fermi level it is lowest (0.21) at +0.30 eV.", "The remaining notes are on the crystal's structure and ground state.", "Learned potentials relaxed some other structures of this formula and put them higher, and DFT didn't calculate them, so one may still be lower."]}, "run_times": {"this_property": ["Our DFT code, r²SCAN single point with density of states (9 atoms, 324 k-points, 1,700-point k-mesh for the density of states): 30 s on 16 vCPUs (AMD EPYC)."]}}